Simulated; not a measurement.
{"formula": "Ti2Si2O7", "space_group": "C2/m", "property": "refractive index and optical absorption", "method": {"name": "r²SCAN+U by independent particles, moved to HSE06's gap, without excitons, local fields, phonons or spin–orbit coupling", "program": "dft", "known_error": "We have no test on magnets, and in our tests on 54 other crystals with direct gaps over 1.2 eV, it missed the refractive index measured below the gap by 3% on average."}, "notes": ["In a magnet one shift for all transitions is crude, and those within an ion's own shell, which colour many such crystals, are missing.", "The onsets share the error of HSE06's gap. In our tests on seven magnetic oxides of Ti or V, HSE06's gap was 0.9 to 2.2 eV wider than the measured one.", "Coordinates of k are in the reciprocal axes of the conventional cell.", "The remaining notes are on the crystal's structure and ground state.", "r²SCAN+U can choose the wrong magnetic order, or give one to a crystal that really has none.", "A U can give moments to a compound with one d electron that really has none, as it does the metal SrVO₃, and VO₂, whose ions really pair."], "structure": {"cell": {"a": 6.401, "b": 8.435, "c": 4.606, "beta": 101.97}, "sites": [["Ti", "4g", 0, 0.3106, 0], ["Si", "4i", 0.2282, 0, 0.4067], ["O", "2c", 0, 0, 0.5], ["O", "4i", 0.3957, 0, 0.7249], ["O", "8j", 0.2397, 0.1589, 0.2075]], "relaxed_in": "r²SCAN+U (U = 1.4 eV on Ti)", "starting_structure": "a calculated one from the Open Quantum Materials Database"}, "values": {"refractive_index_at_long_wavelengths": 1.83, "electronic_permittivity": 3.33, "refractive_index_at_589_nm": 1.86, "refractive_index_at_589_nm_by_polarisation": {"perpendicular to the ab plane": 1.83, "along b": 1.85, "along a": 1.89}, "birefringence_at_long_wavelengths": 0.061, "birefringence_at_589_nm": 0.064, "abbe_number": 35, "onset_of_direct_absorption_at_1_per_μm_eV": 3.26, "onset_above_band_gap_eV": 0.1, "onset_of_direct_absorption_at_10_per_μm_eV": 5.2, "direct_absorption_at_589_nm_per_μm": 0, "efficiency_of_an_ideal_solar_cell_0.5_μm_thick_by_direct_absorption_percent": 1.5}, "ground_state": {"method": "r²SCAN+U", "program": "dft", "energy_above_hull_meV_per_atom": 3, "magnetic_order": "antiferromagnetic"}, "notes_on_the_results": {"notes": ["Every transition is moved up by 1.11 eV, which makes the least direct gap 3.19 eV, as in HSE06. The band gap in HSE06 is 3.16 eV, and without phonons nothing is absorbed between the two.", "The transition across r²SCAN+U's least direct gap, at the zone-boundary point k = (0, 1, 0.5), is forbidden or nearly so: its Kane energy 2|p|²/m is under 0.01 eV. No transition at that point up to 3.0 eV higher has a mean Kane energy of 1 eV.", "Some polarisation reaches 1 per μm at 3.24 eV, and at 3.33 eV all of them do, a spread of 0.08 eV. The first polarisation lies at 40° from c and the last at 15° from a, 77° apart.", "Up to 10 eV, the mean ε₂, smoothed, has 8 peaks, of which the lowest in energy and the most prominent are 0.29 at 3.4 eV, 0.62 at 5.3 eV, 2.2 at 7.3 eV and 4.1 at 8.9 eV.", "Sunlight (AM1.5G) offers 1.2 mA/cm² above the band gap of 3.16 eV, of which a film 500 nm thick on a mirror, with no reflection at its front, absorbs 0.6. With only the radiative loss of a perfect absorber with that gap, a film's efficiency would be 1.5%."]}, "run_times": {"this_property": ["HSE06 single point with band energies (11 atoms, 75 k-points, bands at 6 k-points, spin-polarised): 35 s on 16 vCPUs (AMD EPYC).", "r²SCAN+U single point with independent-particle optics, 2 runs (11 atoms, 324 k-points, spin-polarised): 22 s (1 k-point for the optics, 26 empty bands) and 2.1 min (39 empty bands) on 16 vCPUs (AMD EPYC).", "Together these used 49 vCPU-minutes."]}}